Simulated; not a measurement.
{"series": "Adatoms on monolayer SnSe", "what_changes": "what is put in", "about": "These values are gathered from the members' own records, and the series may have further members that aren't given here. A pair of members is compared in the methods that have both. The methods disagree on it if two put it in opposite orders, each by more than any stated margin, and it's otherwise too close to tell if one is within that margin. Signs are counted likewise. A percentage is null where the mean size is within the margin. Agreement between methods doesn't show that they're right.", "quantities": [{"quantity": "the neutral defect's formation energy, with every element from its own phase, in eV", "methods_and_checks": ["Plane-wave DFT, of single defects or pairs in free-standing monolayers, in cells of 72 to 252 sites at Γ, with no spin–orbit coupling. Each charge's lowest shape and spin was searched for, and charged cells are corrected to a lone defect. HSE06, r²SCAN+rVV10 and rev-vdW-DF2 are relaxed on their own lattices. The screened hybrid, whose exact exchange follows the sheet's screening, is a single point on HSE06's structure. X_Y is X on a site of Y, v a vacancy, ad an adatom and i an interstitial. The levels missed their lab check, by about 15% of the gap against 12 that were measured on substrates, and ordered those no better than chance. HSE06's type of doping was right in 24 of 26 cases. No formation energy was checked against a measurement."], "members": [{"member": "H_ad", "HSE06": 1.29, "r²SCAN+rVV10": 1.17, "rev-vdW-DF2": 1.16}, {"member": "Li_ad", "note": "A carrier spreads over the cell, so this value depends on the cell's size. In r²SCAN+rVV10 it moves by +0.31 eV from Γ to the zone's boundary. At the charge 0 the same atoms were 0.1 eV lower as another defect, in HSE06, which isn't counted.", "HSE06": 0.1, "r²SCAN+rVV10": 0.06, "rev-vdW-DF2": -0.03}, {"member": "C_ad", "note": "At the charge 0, r²SCAN+rVV10 has another shape or spin than HSE06, and rev-vdW-DF2 starts from that. At the charge 0 the same atoms were 0.6 eV lower as another defect, in HSE06, which isn't counted. The defect bends or strains the whole cell, so its energies depend on the cell's size, and a substrate would change them.", "HSE06": 4.38, "r²SCAN+rVV10": 4.21, "rev-vdW-DF2": 4.15}, {"member": "N_ad", "note": "At the charge 0 the same atoms were 0.3 eV lower as another defect, in HSE06, which isn't counted.", "HSE06": 2.76, "r²SCAN+rVV10": 2.41, "rev-vdW-DF2": 2.31}, {"member": "O_ad", "note": "In HSE06 the neutral adatom has moved one of the sheet's atoms 1.4 Å off its site, so this isn't a plain adatom's value. At the charge 0 the same atoms were 0.2 eV lower as another defect, in HSE06, which isn't counted. The defect bends or strains the whole cell, so its energies depend on the cell's size, and a substrate would change them.", "HSE06": -0.68, "r²SCAN+rVV10": -0.88, "rev-vdW-DF2": -0.66}, {"member": "F_ad", "note": "In rev-vdW-DF2 a carrier spreads over the cell, unlike in HSE06.", "HSE06": -2.27, "r²SCAN+rVV10": -2.55, "rev-vdW-DF2": -2.57}, {"member": "Na_ad", "note": "A carrier spreads over the cell, so this value depends on the cell's size. In r²SCAN+rVV10 it moves by +0.27 eV from Γ to the zone's boundary.", "HSE06": 0.25, "r²SCAN+rVV10": 0.11, "rev-vdW-DF2": 0.11}, {"member": "Al_ad", "note": "In rev-vdW-DF2 a carrier spreads over the cell, unlike in HSE06.", "HSE06": 1.82, "r²SCAN+rVV10": 1.85, "rev-vdW-DF2": 1.5}, {"member": "Cl_ad", "note": "In rev-vdW-DF2 a carrier spreads over the cell, unlike in HSE06.", "HSE06": -0.76, "r²SCAN+rVV10": -1.1, "rev-vdW-DF2": -1.12}, {"member": "K_ad", "note": "A carrier spreads over the cell, so this value depends on the cell's size. In r²SCAN+rVV10 it moves by +0.31 eV from Γ to the zone's boundary.", "HSE06": -0.21, "r²SCAN+rVV10": -0.42, "rev-vdW-DF2": -0.38}, {"member": "Ti_ad", "note": "At the charge 0 the same atoms were 1.3 eV lower as another defect, in HSE06, which isn't counted.", "HSE06": 1.53}, {"member": "Ni_ad", "note": "Its reservoir is a metal that HSE06 suits poorly. At the charge 0 the same atoms were 0.2 eV lower as another defect, in HSE06, which isn't counted.", "HSE06": 1.04}, {"member": "Cu_ad", "note": "A carrier spreads over the cell, so this value depends on the cell's size. In r²SCAN+rVV10 it moves by +0.20 eV from Γ to the zone's boundary. At the charge 0 the same atoms were 0.1 eV lower as another defect, in HSE06, which isn't counted.", "HSE06": 1.53, "r²SCAN+rVV10": 1.84, "rev-vdW-DF2": 1.58}, {"member": "Se_ad", "HSE06": 0.38, "r²SCAN+rVV10": 0.39, "rev-vdW-DF2": 0.69}, {"member": "Y_ad", "note": "In HSE06 the neutral adatom has moved one of the sheet's atoms 1.4 Å off its site, so this isn't a plain adatom's value. At the charge 0 the same atoms were 2.4 eV lower as another defect, in HSE06, which isn't counted. The defect bends or strains the whole cell, so its energies depend on the cell's size, and a substrate would change them.", "HSE06": 0.77, "r²SCAN+rVV10": 0.87}, {"member": "Pd_ad", "note": "Its reservoir is a metal that HSE06 suits poorly. At the charge 0, r²SCAN+rVV10 has another shape or spin than HSE06, and rev-vdW-DF2 starts from that. At the charge 0 the same atoms were 0.2 eV lower as another defect, in r²SCAN+rVV10, which isn't counted.", "HSE06": 0.31, "r²SCAN+rVV10": 0.86, "rev-vdW-DF2": 0.71}, {"member": "In_ad", "note": "A carrier spreads over the cell, so this value depends on the cell's size. In r²SCAN+rVV10 it moves by +0.13 eV from Γ to the zone's boundary.", "HSE06": 1.14, "r²SCAN+rVV10": 1.15, "rev-vdW-DF2": 0.93}, {"member": "Sn_ad", "HSE06": 1.56, "r²SCAN+rVV10": 1.59, "rev-vdW-DF2": 1.54}, {"member": "Sb_ad", "HSE06": 1.69, "r²SCAN+rVV10": 1.72, "rev-vdW-DF2": 1.75}, {"member": "Pt_ad", "note": "Its reservoir is a metal that HSE06 suits poorly.", "HSE06": 0.52, "r²SCAN+rVV10": 0.97, "rev-vdW-DF2": 0.79}, {"member": "Au_ad", "HSE06": 1.62, "r²SCAN+rVV10": 1.83, "rev-vdW-DF2": 1.7}, {"member": "Bi_ad", "HSE06": 1.74, "r²SCAN+rVV10": 1.78, "rev-vdW-DF2": 1.81}], "agreement": {"margin": 0.1, "all methods": {"on_each_member's_sign": {"agree": 19, "disagree": 0, "too_close_to_tell": 1}, "on_each_pair's_order": {"agree": 168, "disagree": 3, "too_close_to_tell": 19}}, "r²SCAN+rVV10 against HSE06": {"on_each_member's_sign": {"agree": 19, "disagree": 0, "too_close_to_tell": 1}, "on_each_pair's_order": {"agree": 172, "disagree": 1, "too_close_to_tell": 17}, "mean_difference": -0.004, "mean_absolute_difference_as_percent_of_the_mean_size": 14.0, "mean_absolute_difference_in_changes_between_members_as_percent_of_their_mean_size": 17.6}, "rev-vdW-DF2 against HSE06": {"on_each_member's_sign": {"agree": 18, "disagree": 0, "too_close_to_tell": 1}, "on_each_pair's_order": {"agree": 156, "disagree": 2, "too_close_to_tell": 13}, "mean_difference": -0.0632, "mean_absolute_difference_as_percent_of_the_mean_size": 14.9, "mean_absolute_difference_in_changes_between_members_as_percent_of_their_mean_size": 16.8}}}, {"quantity": "the (+1/0) level, in eV above the middle of each method's own gap"}, {"quantity": "the (0/-1) level, in eV above the middle of each method's own gap"}]}